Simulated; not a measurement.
{"formula": "Na3Ac2UTe6", "space_group": "C2/m", "property": "refractive index and optical absorption", "method": {"name": "r²SCAN+rVV10 by independent particles, moved to HSE06's gap, without excitons, local fields, phonons or spin–orbit coupling", "program": "dft", "known_error": "We have no test on magnets, and in our tests on 54 other crystals with direct gaps over 1.2 eV, it missed the refractive index measured below the gap by 3% on average."}, "notes": ["Spin–orbit coupling, which is left out, splits a partly filled f shell, and may change the gap and this spectrum markedly.", "The onsets share the error of HSE06's gap. We have no test on such magnets, and in our tests on four magnetic dioxides of actinides HSE06 missed the measured gap by 0.3 eV on average.", "The remaining notes are on the crystal's structure and ground state.", "A partly filled 5f shell has several states in r²SCAN, and a calculation can end in one that is up to 0.1 eV per atom above the lowest, with another gap and another ranking of the magnetic orders.", "The ground state's moments on uranium are the spins alone, without the orbital moments that spin–orbit coupling brings. The real moments on uranium, and their order, may be quite different, or they may vanish.", "With moments on an open 5f shell, the gap in r²SCAN+rVV10 was typically one to two thirds of HSE06's in our tests, both without spin–orbit coupling, which may narrow them.", "With spin–orbit coupling a gap in r²SCAN+rVV10 is usually too narrow, so it needn't be nearer the real one than the gap without.", "r²SCAN+rVV10 can choose the wrong magnetic order, or give one to a crystal that really has none."], "caution": "The crystal's structure or ground state is in some doubt; see the notes after the results.", "values": {"refractive_index_at_long_wavelengths": 2.49, "electronic_permittivity": 6.19, "refractive_index_at_589_nm": 2.64, "refractive_index_at_589_nm_by_polarisation": {"at 39° from c": 2.51, "at 55° from b": 2.69, "at 35° from b": 2.74}, "birefringence_at_long_wavelengths": 0.181, "birefringence_at_589_nm": 0.238, "abbe_number": null, "onset_of_direct_absorption_at_1_per_μm_eV": 1.59, "onset_above_band_gap_eV": 0.07, "onset_of_direct_absorption_at_10_per_μm_eV": 3.49, "direct_absorption_at_589_nm_per_μm": 6.1, "efficiency_of_an_ideal_solar_cell_0.5_μm_thick_by_direct_absorption_percent": 28.5}, "structure": {"cell": {"a": 20.073, "b": 4.676, "c": 9.196, "beta": 101.74}, "sites": [["Na", "2a", 0, 0, 0], ["Na", "4i", 0.3326, 0, 0.6667], ["Ac", "4i", 0.3347, 0, 0.17], ["U", "2c", 0, 0, 0.5], ["Te", "4i", 0.1629, 0, 0.575], ["Te", "4i", 0.1654, 0, 0.0861], ["Te", "4i", 0.4977, 0, 0.7382]], "relaxed_in": "r²SCAN+rVV10", "starting_structure": "a calculated one from the Alexandria database"}, "ground_state": {"method": "r²SCAN+rVV10", "program": "dft", "energy_above_hull_meV_per_atom": 6, "magnetic_order": "antiferromagnetic"}, "notes_on_the_results": {"notes": ["Every transition is moved up by 0.87 eV, which makes the least direct gap 1.55 eV, as in HSE06. The band gap in HSE06 is 1.52 eV, and without phonons nothing is absorbed between the two.", "The transition across r²SCAN+rVV10's least direct gap is weak: its Kane energy 2|p|²/m is 0.10 eV, as a mean over polarisations. The first transition at that point whose mean Kane energy is 1 eV or more lies 1.90 eV higher.", "Some polarisation reaches 1 per μm at 1.56 eV, and at 1.78 eV all of them do, a spread of 0.21 eV. The first polarisation lies at 15° from b and the last at 35° from c, 80° apart.", "Up to 9 eV, the mean ε₂, smoothed by 0.1 eV, has peaks of 1.5 at 2.1 eV, 7.8 at 4.0 eV and 11 at 6.2 eV.", "Light of 589 nm lies above the direct gap, so the index there is the real part of a complex one, which we haven't tested and which can change fast with the wavelength. The mean index doesn't rise from 656 nm to 486, where it is 2.68 and 2.56, so it has no Abbe number.", "Sunlight (AM1.5G) offers 28.2 mA/cm² above the band gap of 1.52 eV, of which a film 500 nm thick on a mirror, with no reflection at its front, absorbs 25.3. With only the radiative loss of a perfect absorber with that gap, a film's efficiency would be 28.5%. That is as uncertain as the absorption near the edge.", "The shift exceeds the gap that it corrects, so the strength of the absorption near the edge is uncertain. Where that absorption is strong, the index is uncertain too, even at long wavelengths. In a magnet one shift for all transitions is crude, and those within an ion's own shell, which colour many such crystals, are missing. Its magnetic order, with its orbitals, has less symmetry than the given structure, and so adds to any difference between polarisations. Domains, or warmth, would average that part out. With uranium, spin–orbit coupling could lower the edge by anything from almost nothing to about 1.2 eV, and no value from this spectrum is corrected for that. If p, d or f levels of uranium and Te form a band edge, spin–orbit coupling mixes them, which can brighten a weak or forbidden transition, though not one that parity forbids, and can shrink the spread between polarisations. r²SCAN+rVV10 misplaces the f levels of uranium, so the transitions from or to them are unreliable.", "The remaining notes are on the crystal's structure and ground state.", "The ground state's band edges weren't searched for again with spin–orbit coupling, so its gap with that may be too wide."]}, "run_times": {"this_property": ["HSE06 single point with band energies, 2 runs (24 atoms, 8 k-points, bands at 3 k-points, spin-polarised): 34 to 79 min each on 32 vCPUs (Intel Xeon).", "PBEsol+U single point, 2 runs (24 atoms, 4 k-points, spin-polarised): 52 s to 17 min each on 4 vCPUs (Intel Xeon).", "PBEsol+U search for the lowest filling of the orbitals (24 atoms, 4 k-points, spin-polarised, light settings): 12 min on 4 vCPUs (Intel Xeon).", "r²SCAN+rVV10 single point with independent-particle optics, with its SCF unconverged, 4 runs (24 atoms, 48 k-points, spin-polarised): from 6.0 min to 27 min (both of those: 1 k-point for the optics, 112 empty bands) on 16 vCPUs, summing to 69 min.", "r²SCAN+rVV10 single point with independent-particle optics, 2 runs (24 atoms, 48 k-points, spin-polarised): 35 min (1 k-point for the optics, 112 empty bands) and 1.9 h (216 empty bands, k·p interpolation between the k-points) on 32 vCPUs (Intel Xeon).", "Together these used 158 vCPU-hours."]}}